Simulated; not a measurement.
{"formula": "Ag2HgSiTeS3", "space_group": "Cm", "property": "infrared spectrum", "method": {"name": "r²SCAN+rVV10, from the harmonic vibrations at Γ and the Born charges, with the response to a field in r²SCAN", "program": "dft", "known_error": "In our tests of r²SCAN on 200 measured infrared and Raman lines of 41 crystals, half of the frequencies were within 1.6% and nine in ten within 7%, soft ones worst, but no intensity was compared with a measurement."}, "notes": ["By symmetry, the optical modes are 12A′ + 9A″, seen in both Raman and infrared spectra.", "Only a few kinds of bond are examined in naming a mode's motion, so it may also stretch others.", "The lines are at their harmonic, transverse frequencies. Stability away from Γ wasn't calculated. Intensities are areas, averaged over directions and for a mole of the formula as it's written. A relative one has the largest as 100. Brackets give the direction of the field that is absorbed. Only the main shares of the kinetic energy are given.", "The values leave out spin–orbit coupling.", "The remaining notes are on the crystal's structure and ground state.", "r²SCAN+rVV10 puts Cu's and Ag's filled d levels too high, so such a compound's gap is typically 0.6 to 1.1 eV too narrow, and can close."], "caution": "Some of these results are doubtful; see the notes after them.", "structure": {"cell": {"a": 8.231, "b": 7.89, "c": 7.065, "beta": 124.13}, "sites": [["Ag", "4b", 0, 0.2003, 0], ["Hg", "2a", 0.4474, 0, 0.4881], ["Si", "2a", 0.9356, 0, 0.4558], ["Te", "2a", 0.3026, 0, 0.7521], ["S", "2a", 0.8252, 0, 0.6646], ["S", "4b", 0.3562, 0.2822, 0.2413]], "relaxed_in": "r²SCAN+rVV10", "starting_structure": "a calculated one from the Open Quantum Materials Database"}, "values": {"infrared_active_lines": 21, "strongest_line_cm-1": 476, "its_intensity_km_per_mol": 807, "total_intensity_km_per_mol": 2642, "highest_polar_longitudinal_frequency_cm-1": 532, "lines": [{"frequency_cm-1": 16, "symmetry": "A″ (∥ b)", "relative_intensity": 0, "raman_active": true, "kinetic_energy": "Hg 55%, Ag 31%"}, {"frequency_cm-1": 32, "symmetry": "A′ (⊥ b)", "relative_intensity": 1, "raman_active": true, "kinetic_energy": "Hg 47%, Ag 37%"}, {"frequency_cm-1": 45, "symmetry": "A″ (∥ b)", "relative_intensity": 1, "raman_active": true, "kinetic_energy": "Ag 84%"}, {"frequency_cm-1": 45, "symmetry": "A′ (⊥ b)", "relative_intensity": 0, "raman_active": true, "kinetic_energy": "Hg 49%, Ag 27%"}, {"frequency_cm-1": 66, "symmetry": "A′ (⊥ b)", "relative_intensity": 0, "raman_active": true, "kinetic_energy": "Ag 89%"}, {"frequency_cm-1": 68, "symmetry": "A″ (∥ b)", "relative_intensity": 0, "raman_active": true, "kinetic_energy": "Ag 89%"}, {"frequency_cm-1": 103, "symmetry": "A″ (∥ b)", "relative_intensity": 14, "raman_active": true, "kinetic_energy": "Ag 37%, Te 37%, S 16%"}, {"frequency_cm-1": 107, "symmetry": "A′ (⊥ b)", "relative_intensity": 5, "raman_active": true, "kinetic_energy": "Ag 46%, Te 44%"}, {"frequency_cm-1": 139, "symmetry": "A′ (⊥ b)", "relative_intensity": 16, "raman_active": true, "kinetic_energy": "Te 40%, Hg 33%"}, {"frequency_cm-1": 149, "symmetry": "A″ (∥ b)", "relative_intensity": 11, "raman_active": true, "kinetic_energy": "S 44%, Te 32%"}, {"frequency_cm-1": 172, "symmetry": "A′ (⊥ b)", "relative_intensity": 4, "raman_active": true, "kinetic_energy": "S 40%, Te 28%"}, {"frequency_cm-1": 204, "symmetry": "A″ (∥ b)", "relative_intensity": 0, "raman_active": true, "kinetic_energy": "S 92%", "motion": "turns SiS₃ groups"}, {"frequency_cm-1": 221, "symmetry": "A′ (⊥ b)", "relative_intensity": 11, "raman_active": true, "kinetic_energy": "S 76%", "motion": "shifts SiS₃ groups"}, {"frequency_cm-1": 229, "symmetry": "A″ (∥ b)", "relative_intensity": 5, "raman_active": true, "kinetic_energy": "S 80%", "motion": "turns SiS₃ groups"}, {"frequency_cm-1": 248, "symmetry": "A′ (⊥ b)", "relative_intensity": 2, "raman_active": true, "kinetic_energy": "S 86%", "motion": "turns SiS₃ groups"}, {"frequency_cm-1": 266, "symmetry": "A″ (∥ b)", "relative_intensity": 3, "raman_active": true, "kinetic_energy": "S 92%", "motion": "stretches Ag–S"}, {"frequency_cm-1": 271, "symmetry": "A′ (⊥ b)", "relative_intensity": 6, "raman_active": true, "kinetic_energy": "S 89%", "motion": "bends SiS₃ groups"}, {"frequency_cm-1": 315, "symmetry": "A′ (⊥ b)", "relative_intensity": 12, "raman_active": true, "kinetic_energy": "S 56%, Si 38%", "motion": "bends SiS₃ groups"}, {"frequency_cm-1": 414, "symmetry": "A′ (⊥ b)", "relative_intensity": 60, "raman_active": true, "kinetic_energy": "S 56%, Si 43%", "motion": "stretches Si–S symmetrically"}, {"frequency_cm-1": 476, "symmetry": "A″ (∥ b)", "relative_intensity": 100, "raman_active": true, "kinetic_energy": "Si 61%, S 39%", "motion": "stretches Si–S antisymmetrically"}, {"frequency_cm-1": 512, "symmetry": "A′ (⊥ b)", "relative_intensity": 75, "raman_active": true, "kinetic_energy": "Si 63%, S 37%", "motion": "stretches Si–S antisymmetrically"}]}, "ground_state": {"method": "r²SCAN+rVV10", "program": "dft", "energy_above_hull_meV_per_atom": 68, "magnetic_order": "none"}, "notes_on_the_results": {"notes": ["The Born charges, as means over directions and each element's atoms, are 1.09 for Ag, 2.62 for Hg, 2.92 for Si, −1.23 for Te and −2.16 for S. A line's dipole needn't follow from the mean Born charges, since their principal values run from 1.80 to 3.06 for Hg, from −1.99 to −0.59 for Te and from −3.69 to −1.18 for S.", "The lowest vibration at Γ, at 16 cm⁻¹, is too near zero to tell whether the crystal would distort."]}, "run_times": {"this_property": ["r²SCAN+rVV10 finite-difference Γ-point phonons with their ground state, 2 runs (8 atoms): 2.5 min (200 k-points) and 10 min (768 k-points) on 16 vCPUs (AMD EPYC).", "r²SCAN DFPT permittivity and Born charges with their ground state (8 atoms, 200 k-points, 600-point k-mesh for the density and further k-points of its own for the field's response): 2.4 min on 16 vCPUs (AMD EPYC).", "Together these used 4.1 vCPU-hours."]}}